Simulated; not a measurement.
{"reaction": "[Co(NH₃)₃(H₂O)₃]²⁺ + NH₃ ⇌ [Co(NH₃)₄(H₂O)₂]²⁺ + H₂O", "what": "Binding of NH₃, to give Co(II) with 4 × ammonia, at a net charge of +2", "ligand": {"name": "ammonia", "as_a_neutral_molecule": "NH₃", "SMILES_without_its_movable_protons,_and_with_its_donors_numbered": "[NH3:1]"}, "about": "An equilibrium in water at 25 °C and infinite dilution, of the sort that decides what wet etches, cleans and polishes dissolve and keep in solution. A complex here has one central atom, and is given in its lowest form found, with whatever number of bound waters that has. Ions and ligands are crossed to fill series, so many of these species would really precipitate, polymerise or react further, or form too slowly to be seen, and none of that is considered.", "series": ["Binding of NH₃, to give M(II) with 4 × ammonia, at a net charge of +2", "Binding of L, with a charge of 0, to give Co(II) with 4 × L, at a net charge of +2", "Binding of NH₃, to give Co(II) with n × ammonia, at a net charge of +2"], "method": {"solvent": "There are two models of the water, both inside a continuum. The fuller one gives each solute 12 explicit outer waters, beyond any that are bound to its centre. The other has no outer waters. The continuum has no hydrogen bonds, and hydrates small or highly charged ions too weakly, so without outer waters a reaction that neutralises charge is often too favourable by many powers of ten.", "structures": "The learned potential OrbMol-v2, with a cheap continuum and corrections from DFT, searched the number of bound waters, the donors, the protons' places, the shape and the conformation. The lowest forms were then relaxed in B3LYP-D4 by PySCF, in C-PCM water with SMD's radii, with def2-SVP on H to F, def2-TZVP on heavier atoms (less the main groups' f functions), and diffuse functions on N, chalcogens and halogens. They were ranked by their free energy in ωB97M-V, the main method, less 8 kJ/mol for each bound water, which is our estimate of its gain from outer waters. The lowest was given outer waters, as were any close second and any likely form with one or two more bound waters, which may last only among outer ones. The lowest of those was then taken, by that method and the potential's vibrations, or by DFT's own where those were in doubt. It's used in every method. The model with no outer waters uses the form from which that cluster was begun, which needn't be its own lowest. Except under its clusters, a species is described below as it is with no outer waters.", "outer_waters": "The learned potential searched about 250 arrangements of the outer waters on that form, and B3LYP-D4 relaxed the whole of the likeliest cluster in which the solute keeps its protons and ligands. Its vibrations are from one-sided differences of DFT's forces, less the potential's estimate of their anharmonic error. A solute X has the chemical potential of X(H₂O)₁₂, less that of (H₂O)₁₂ at a twelfth of the liquid's concentration. One minimum so stands for the liquid's many arrangements. Bound waters may come off as it relaxes, which leaves more than 12 outer ones, and those further ones are subtracted at water's own chemical potential. The solute's conformation isn't searched again among the waters, so it may keep an inner hydrogen bond that they would really open. A free ligand, or an ion with only water's ligands, usually has the mean of two or three independent searches. Any CCSD(T) value with outer waters is ωB97M-V's, plus what CCSD(T) changes in the reaction without them, in which each proton is for this counted as H₃O⁺ less H₂O. There is none if a species has another form among the waters.", "free_energies": "All methods share the terms for nuclear motion: a rigid rotor with B3LYP-D4's unscaled harmonic vibrations, from differences of its forces, with Grimme's free-rotor entropy for modes under about 100 cm⁻¹. Small imaginary wavenumbers, which waters' nearly free turns often give, count as real. The terms include the spin's multiplicity and the symmetry number, which for a complex and its clusters is that of its donors on the nearest ideal polyhedron, halved if it's chiral and its ligand isn't. A linear complex has the whole molecule's, if that is larger. Other forms, conformers and orbital degeneracy aren't counted. Solutes are at 1 mol/L, and water is the pure liquid.", "energies": "Final energies are single points by PySCF, in the def2-TZVPD basis with density fitting, in SMD's continuum of water at 25 °C, with SMD18's radii for Br and I and at least 2 Å for each metal. Elements past Kr have def2's scalar-relativistic core potentials, and there is no other relativity, no spin–orbit coupling and no counterpoise correction. The second continuum is C-PCM, with 1.2 times the van der Waals radii (1.32 Å for H, and at least 2.4 Å for metals) and no surface tensions. The values in a vacuum are on the same structures. There most ions with two or more negative charges don't bind their last electrons, which only the basis holds in. Open shells are unrestricted. Several fillings of the centre's open shell were tried where its levels lie close.", "water": "With outer waters, a water molecule's chemical potential is the step from (H₂O)₁₂ to (H₂O)₁₃, by the means of about 16 searches of each. Without them, it's that of one molecule in the continuum, at 55.34 mol/L.", "properties": "Charges, spins and Wiberg's bond orders are of ωB97M-V's orbitals in SMD, in intrinsic atomic orbitals that are built on the free atoms' Hartree–Fock orbitals. The frontier levels are that calculation's too, where the lowest empty one is often a diffuse state, and the dipole is about the centre of mass.", "tests": "Of 464 species that were searched again with twice the starts, 13 came out over 14 kJ/mol lower with outer waters, which is 2.5 powers of ten in a constant, and 13 as much higher. The largest fall was 25 kJ/mol. Of 925 searches of outer waters on ions that had several, 1 ended over 25 kJ/mol above their middle one, or the lower of two. Such a stray is left out, but wouldn't be noticed in a complex with a ligand, which nearly always has only one. In 189 reactions with no outer waters, ωB97M-V/def2-QZVPPD was 2.9 kJ/mol from the main method on average (4.2% of their free energies' mean size). In 189 reactions with no outer waters, ωB97M-V by Psi4 was 0.9 kJ/mol from the main method on average (1.3% of their free energies' mean size).", "runs": "The runs below include those on rival forms, whose warnings needn't apply to the forms that are used."}, "results": [{"model": "with 12 outer waters", "equation": "[Co(NH₃)₃(H₂O)₃]²⁺ + NH₃ ⇌ [Co(NH₃)₄(H₂O)₂]²⁺ + H₂O", "known_error": "Against 553 binding constants that were measured, or follow from measured constants, ωB97M-V's values with 12 outer waters were 2.5 powers of ten off on average (50% of their mean size), with a mean error of +1.8. The other methods' average misses were: PBE0-D3(BJ) 3.3, r²SCAN-D4 2.9, CCSD(T) 2.5 (on 131). Between like-charged cases that differ only in the ion or the ligand, the 2741 changes were off by 67% of their measured mean size, and 92% of the 1754 of a power of ten or more had the right sign. Within one oxidation state, the 2708 changes were off by 67% of their measured mean size, and 92% of the 1736 of a power of ten or more had the right sign. The check of ωB97M-V, whose marks were 2 powers of ten, 50% and 85%, was missed. For the 270 with a ligand that we class, like this one, as binding by one donor, the mean error was +0.3, with a standard deviation of 1.9. For the 78 with this case's charges, the mean error was +2.4, with a standard deviation of 1.8. For the 52 with this ion, the mean error was +2.8, with a standard deviation of 2.4. For the 23 with this ligand, the mean error was +1.3, with a standard deviation of 1.1.", "scatter": "Independent searches of one solute's outer waters scatter by about 6 kJ/mol, which here is a standard deviation of about 1.5 in the value.", "log₁₀ K of binding": {"ωB97M-V": 2.5, "PBE0-D3(BJ)": 2.7, "r²SCAN-D4": 1.8}, "agreement": "The 3 methods agree in sign, and span 0.9, or 36% of ωB97M-V's value. They share the structures and the model of the water, whose errors aren't in that spread."}, {"model": "with no outer waters", "equation": "[Co(NH₃)₃(H₂O)₃]²⁺ + NH₃ ⇌ [Co(NH₃)₄(H₂O)₂]²⁺ + H₂O", "known_error": "Against 553 binding constants that were measured, or follow from measured constants, ωB97M-V's values with no outer waters were 9.3 powers of ten off on average (185% of their mean size), with a mean error of +9.3. The other methods' average misses were: PBE0-D3(BJ) 10.0, r²SCAN-D4 10.1, LC-ωPBE-D3(BJ) 10.4, CCSD(T) 9.1 (on 188). Between like-charged cases that differ only in the ion or the ligand, the 2741 changes were off by 121% of their measured mean size, and 93% of the 1754 of a power of ten or more had the right sign. Within one oxidation state, the 2708 changes were off by 120% of their measured mean size, and 93% of the 1736 of a power of ten or more had the right sign. The check of ωB97M-V, whose marks were 2 powers of ten, 50% and 85%, was missed. For the 270 with a ligand that we class, like this one, as binding by one donor, the mean error was +6.9, with a standard deviation of 5.1. For the 78 with this case's charges, the mean error was +4.3, with a standard deviation of 3.5. For the 52 with this ion, the mean error was +7.8, with a standard deviation of 5.1. For the 23 with this ligand, the mean error was +3.0, with a standard deviation of 1.5.", "log₁₀ K of binding": {"ωB97M-V": 4.1, "PBE0-D3(BJ)": 4.7, "r²SCAN-D4": 4.2, "LC-ωPBE-D3(BJ)": 5.0}, "agreement": "The 4 methods agree in sign, and span 0.9, or 22% of ωB97M-V's value. They share the structures and the model of the water, whose errors aren't in that spread.", "in_another_continuum": {"ωB97M-V in C-PCM": 3.9}}], "free_energy's_parts_kJ_per_mol": {"ωB97M-V energy in a vacuum": -35.3, "ωB97M-V SMD solvation": 5.0, "B3LYP-D4 nuclear motion, with spin and symmetry": 6.8, "total with no outer waters": -23.5, "ωB97M-V change to the model with outer waters": 9.2, "total with 12 outer waters": -14.3}, "species": [{"species": "[Co(NH₃)₃(H₂O)₃]²⁺", "spin": "quartet", "spins_tried": ["quartet", "doublet"], "ωB97M-V_⟨S²⟩": 3.755, "coordination_number": 6, "shape": "octahedral", "opposite_each_other": ["H₂O and NH₃", "H₂O and NH₃", "H₂O and NH₃"], "bonds_to_the_centre": [{"donor": "NH₃", "B3LYP-D4_lengths_Å": [2.138, 2.14, 2.152], "ωB97M-V_bond_orders": [0.21, 0.21, 0.21]}, {"donor": "H₂O", "B3LYP-D4_lengths_Å": [2.178, 2.195, 2.198], "ωB97M-V_bond_orders": [0.14, 0.13, 0.13]}], "ωB97M-V_charges_e": {"Co": 1.39, "NH₃, on average": 0.12, "H₂O, on average": 0.08}, "ωB97M-V_spin_on_the_centre": 2.78, "most_positive_proton": {"on": "O", "ωB97M-V_charge_e": 0.431, "B3LYP-D4_bond_length_Å": 0.971}, "ωB97M-V_levels_eV": {"highest filled": -9.935, "lowest empty": 0.504}, "ωB97M-V_dipole_D": 3.52, "ωB97M-V_SMD_solvation_energy_kJ_per_mol": -837.7, "B3LYP-D4_zero_point_energy_kJ_per_mol": 490.8, "symmetry_number": 3, "searched": {"relaxations by the learned potential": 1056, "constitutions ranked by DFT": 32, "forms that DFT began to relax": 37}, "other_forms": [{"form": "[Co(NH₃)₃(H₂O)₂]²⁺", "spin": "quartet", "shape": "trigonal bipyramidal", "donors": {"NH₃": 3, "H₂O": 2}, "free_energy_above_it_with_no_outer_waters_kJ_per_mol": {"ωB97M-V": 8.3, "PBE0-D3(BJ)": 2.9, "r²SCAN-D4": 6.2, "LC-ωPBE-D3(BJ)": 0.7}}, {"form": "[Co(NH₃)₃(H₂O)₃]²⁺", "spin": "doublet", "shape": "octahedral", "donors": {"NH₃": 3, "H₂O": 3}, "free_energy_above_it_with_no_outer_waters_kJ_per_mol": {"ωB97M-V": 36.2, "PBE0-D3(BJ)": 46.4, "r²SCAN-D4": 18.7, "LC-ωPBE-D3(BJ)": 23.2}}], "forms_compared_with_outer_waters": {"about": "Each is from its own search, and as DFT left it. Their free energies are by ωB97M-V and the learned potential's vibrations, and are unsure by about 10 kJ/mol. ", "forms": [{"form": "[Co(NH₃)₃(H₂O)₃]²⁺", "spin": "quartet", "shape": "octahedral", "donors": {"NH₃": 3, "H₂O": 3}, "free_energy_kJ_per_mol": 0}, {"form": "[Co(NH₃)₃(H₂O)₃]²⁺", "spin": "doublet", "shape": "octahedral", "donors": {"NH₃": 3, "H₂O": 3}, "free_energy_kJ_per_mol": 35}]}, "its_clusters_with_outer_waters": [{"hydrogen_bonds_given_to_the_outer_waters": 9, "hydrogen_bonds_taken_from_them": 3, "ωB97M-V_charge_on_them_e": 0.31, "B3LYP-D4_bonds_to_the_centre_Å": {"NH₃": [2.155, 2.159, 2.162], "H₂O": [2.164, 2.18, 2.211]}, "ωB97M-V_chemical_potential_less_that_with_no_outer_waters_kJ_per_mol": -5.4}]}, {"species": "NH₃", "spin": "singlet", "most_positive_proton": {"on": "N", "ωB97M-V_charge_e": 0.304, "B3LYP-D4_bond_length_Å": 1.023}, "ωB97M-V_most_negative_donor's_charge_e": -0.91, "ωB97M-V_levels_eV": {"highest filled": -10.225, "lowest empty": 1.528}, "ωB97M-V_dipole_D": 2.06, "ωB97M-V_SMD_solvation_energy_kJ_per_mol": -13.8, "B3LYP-D4_zero_point_energy_kJ_per_mol": 88.7, "symmetry_number": 3, "searched": {"relaxations by the learned potential": 88, "constitutions ranked by DFT": 1, "forms that DFT began to relax": 1}, "its_clusters_with_outer_waters": [{"hydrogen_bonds_given_to_the_outer_waters": 0, "hydrogen_bonds_taken_from_them": 1, "ωB97M-V_charge_on_them_e": -0.11, "ωB97M-V_chemical_potential_less_that_with_no_outer_waters_kJ_per_mol": 13.4}, {"hydrogen_bonds_given_to_the_outer_waters": 0, "hydrogen_bonds_taken_from_them": 1, "ωB97M-V_charge_on_them_e": -0.12, "ωB97M-V_chemical_potential_less_that_with_no_outer_waters_kJ_per_mol": 7.4}, {"hydrogen_bonds_given_to_the_outer_waters": 1, "hydrogen_bonds_taken_from_them": 1, "ωB97M-V_charge_on_them_e": -0.1, "ωB97M-V_chemical_potential_less_that_with_no_outer_waters_kJ_per_mol": 12.0}]}, {"species": "[Co(NH₃)₄(H₂O)₂]²⁺", "spin": "quartet", "spins_tried": ["quartet", "doublet"], "ωB97M-V_⟨S²⟩": 3.755, "coordination_number": 6, "shape": "octahedral", "opposite_each_other": ["H₂O and NH₃", "H₂O and NH₃", "NH₃ and NH₃"], "bonds_to_the_centre": [{"donor": "NH₃", "B3LYP-D4_lengths_Å": [2.159, 2.161, 2.162, 2.166], "ωB97M-V_bond_orders": [0.2, 0.2, 0.2, 0.2]}, {"donor": "H₂O", "B3LYP-D4_lengths_Å": [2.212, 2.223], "ωB97M-V_bond_orders": [0.13, 0.12]}], "ωB97M-V_charges_e": {"Co": 1.38, "NH₃, on average": 0.12, "H₂O, on average": 0.07}, "ωB97M-V_spin_on_the_centre": 2.77, "most_positive_proton": {"on": "O", "ωB97M-V_charge_e": 0.428, "B3LYP-D4_bond_length_Å": 0.97}, "ωB97M-V_levels_eV": {"highest filled": -9.404, "lowest empty": 0.564}, "ωB97M-V_dipole_D": 3.21, "ωB97M-V_SMD_solvation_energy_kJ_per_mol": -815.7, "B3LYP-D4_zero_point_energy_kJ_per_mol": 524.0, "symmetry_number": 2, "searched": {"relaxations by the learned potential": 1320, "constitutions ranked by DFT": 20, "forms that DFT began to relax": 35}, "other_forms": [{"form": "[Co(NH₃)₄]²⁺", "spin": "quartet", "shape": "tetrahedral", "donors": {"NH₃": 4}, "free_energy_above_it_with_no_outer_waters_kJ_per_mol": {"ωB97M-V": -1.7, "PBE0-D3(BJ)": -13.3, "r²SCAN-D4": -5.7, "LC-ωPBE-D3(BJ)": -18.4}}, {"form": "[Co(NH₃)₄(H₂O)₂]²⁺", "spin": "doublet", "shape": "octahedral", "donors": {"NH₃": 4, "H₂O": 2}, "free_energy_above_it_with_no_outer_waters_kJ_per_mol": {"ωB97M-V": 31.0, "PBE0-D3(BJ)": 39.1, "r²SCAN-D4": 10.8, "LC-ωPBE-D3(BJ)": 14.8}}], "B3LYP-D4_harmonic_wavenumbers_cm⁻¹": "63i 9 39 51 63 97 99 117 128 135 137 156 160 163 172 216 232 305 318 348 354 363 378 482 488 501 527 535 542 557 568 573 581 1185 1187 1189 1193 1581 1586 1588 1588 1589 1590 1591 1591 1594 1594 3450 3451 3451 3453 3561 3563 3563 3565 3565 3566 3566 3567 3753 3757 3832 3835", "B3LYP-D4_atoms_Å": "Co 0.000 0.000 0.000; N -1.052 -1.861 0.324; H -2.068 -1.738 0.329; H -0.808 -2.308 1.211; H -0.851 -2.548 -0.408; N -0.674 0.086 -2.057; H -1.656 -0.183 -2.161; H -0.137 -0.539 -2.663; H -0.585 1.023 -2.458; N -1.683 1.148 0.721; H -2.297 0.614 1.342; H -1.382 1.970 1.251; H -2.272 1.497 -0.040; N 1.227 1.748 -0.318; H 1.988 1.570 -0.977; H 1.665 2.071 0.549; H 0.699 2.541 -0.690; O 1.838 -1.143 -0.507; O 0.767 -0.090 2.073; H 2.208 -0.959 -1.385; H 1.774 -2.110 -0.458; H 0.239 -0.608 2.702; H 1.664 -0.456 2.134", "forms_compared_with_outer_waters": {"about": "Each is from its own search, and as DFT left it. Their free energies are by ωB97M-V and the learned potential's vibrations, and are unsure by about 10 kJ/mol. ", "forms": [{"form": "[Co(NH₃)₄(H₂O)₂]²⁺", "spin": "quartet", "shape": "octahedral", "donors": {"NH₃": 4, "H₂O": 2}, "free_energy_kJ_per_mol": 0}, {"form": "[Co(NH₃)₄(H₂O)₂]²⁺", "spin": "doublet", "shape": "octahedral", "donors": {"NH₃": 4, "H₂O": 2}, "free_energy_kJ_per_mol": 31}, {"form": "[Co(NH₃)₄]²⁺", "spin": "quartet", "shape": "tetrahedral", "donors": {"NH₃": 4}, "free_energy_kJ_per_mol": 37}]}, "its_clusters_with_outer_waters": [{"hydrogen_bonds_given_to_the_outer_waters": 8, "hydrogen_bonds_taken_from_them": 2, "ωB97M-V_charge_on_them_e": 0.27, "B3LYP-D4_bonds_to_the_centre_Å": {"NH₃": [2.15, 2.159, 2.159, 2.182], "H₂O": [2.229, 2.243]}, "ωB97M-V_chemical_potential_less_that_with_no_outer_waters_kJ_per_mol": 5.7}], "the_first_cluster's_B3LYP-D4_atoms_Å": "Co 0.000 0.000 0.000; N -0.709 -1.964 0.631; H -1.485 -1.933 1.295; H 0.040 -2.488 1.088; H -1.017 -2.530 -0.165; N -0.592 -0.360 -2.045; H -1.312 0.315 -2.327; H -0.985 -1.292 -2.189; H 0.184 -0.265 -2.703; N -1.871 0.893 0.603; H -2.431 0.267 1.185; H -1.743 1.753 1.139; H -2.444 1.134 -0.211; N 0.935 1.865 -0.522; H 1.644 1.749 -1.248; H 1.407 2.294 0.276; H 0.260 2.556 -0.869; O 1.941 -1.044 -0.415; O 0.777 0.407 2.049; H 1.795 -1.763 -1.076; H 2.190 -1.536 0.413; H 0.668 -0.347 2.680; H 1.748 0.596 2.038; O -2.762 1.801 -2.277; H -2.279 2.610 -1.981; H -3.468 2.121 -2.857; O 4.784 -1.352 2.743; H 4.876 -1.424 3.705; H 4.377 -0.466 2.587; O -1.735 4.410 1.332; H -2.647 4.205 1.589; H -1.169 3.835 1.908; O 2.530 -2.566 1.758; H 2.644 -3.416 1.270; H 3.410 -2.290 2.110; O -0.097 2.878 2.886; H 0.161 1.962 2.616; H -0.376 2.802 3.810; O 0.759 -1.800 3.670; H -0.052 -2.331 3.668; H 1.362 -2.240 3.021; O 3.469 0.960 1.994; H 3.741 0.978 1.039; H 3.713 1.825 2.358; O -1.225 -3.716 -1.948; H -1.711 -3.570 -2.775; H -1.428 -4.632 -1.701; O -1.265 3.864 -1.290; H -1.466 4.093 -0.346; H -1.205 4.710 -1.758; O 2.645 -4.714 0.062; H 2.072 -5.467 0.270; H 2.215 -4.267 -0.706; O 4.001 0.702 -0.654; H 4.834 0.234 -0.816; H 3.296 0.008 -0.697; O 1.474 -3.240 -1.983; H 0.506 -3.428 -2.050; H 1.830 -3.349 -2.877"}], "run_times": ["a search by a learned potential (OrbMol-v2, with a cheap continuum), with single points by B3LYP-D4 in C-PCM water in PySCF, 6 runs (3 to 22 atoms): 18 to 300 s each on 8 vCPUs (AMD EPYC, Intel Xeon).", "relaxation of the likeliest forms by B3LYP-D4 in C-PCM water, in PySCF, 9 runs (16 to 23 atoms): 183 to 1,307 s each on 8 vCPUs (AMD EPYC).", "a search by a learned potential (OrbMol-v2, with a cheap continuum), with single points and forces by B3LYP-D4 in C-PCM water in PySCF, 2 runs (22 atoms): 349 to 362 s each on 8 vCPUs (AMD EPYC).", "relaxation of the likeliest forms by B3LYP-D4 in C-PCM water, in PySCF, 2 runs (3 to 4 atoms): 17 to 23 s each on 4 vCPUs (AMD EPYC).", "vibrations by B3LYP-D4 in C-PCM water, in PySCF, 2 runs (3 to 4 atoms): 5 to 7 s each on 4 vCPUs (AMD EPYC).", "def2-TZVPD single points in PySCF, in four functionals in SMD water, and in ωB97M-V also in C-PCM and a vacuum, 19 runs (3 to 23 atoms): 11 to 958 s each on 4 vCPUs (AMD EPYC, Intel Xeon).", "vibrations by B3LYP-D4 in C-PCM water, in PySCF, 6 runs (17 to 23 atoms): 226 to 644 s each on 16 vCPUs (AMD EPYC, Intel Xeon).", "a search of outer waters by a learned potential (OrbMol-v2, with a cheap continuum), 8 runs (40 to 59 atoms): 514 to 1,239 s each on 32 vCPUs (AMD EPYC, Intel Xeon).", "relaxation with outer waters by B3LYP-D4 in C-PCM water, in PySCF, 8 runs (40 to 59 atoms): 252 to 2,356 s each on 16 vCPUs (AMD EPYC, Intel Xeon).", "def2-TZVPD single points in PySCF, in three functionals in SMD water, 5 runs (53 to 59 atoms): 1,543 to 1,958 s each on 16 vCPUs (AMD EPYC, Intel Xeon).", "vibrations with outer waters by B3LYP-D4 in C-PCM water, in PySCF, 10 runs (40 to 59 atoms): 763 to 2,637 s each on 32 vCPUs (AMD EPYC, Intel Xeon).", "def2-TZVPD single points in PySCF, in three functionals in SMD water, 3 runs (40 atoms): 663 to 699 s each on 8 vCPUs (AMD EPYC).", "a search by a learned potential (OrbMol-v2, with a cheap continuum), with single points by B3LYP-D4 in C-PCM water in PySCF, 4 runs (23 atoms): 157 to 213 s each on 16 vCPUs (AMD EPYC).", "a search by a learned potential (OrbMol-v2, with a cheap continuum), with single points and forces by B3LYP-D4 in C-PCM water in PySCF, 2 runs (23 atoms): 164 to 262 s each on 16 vCPUs (AMD EPYC)."]}